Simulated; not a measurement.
{"formula": "Fe4GaGe3", "space_group": "R3", "property": "orbital make-up of the electronic states", "method": {"name": "r²SCAN, with Löwdin's projections of the states", "program": "our DFT code", "known_error": "In our tests on 61 crystals, our DFT code and VASP agreed within 0.05 eV on a centre and 1 point on a share nine times in ten, but another choice of orbitals often changes a share by 10 to 60% of itself, and typically moves a centre by 0.1 eV, or by 0.3 for an early metal's d and 0.7 for a metal's p."}, "notes": ["Our DFT code projects the states on free atoms' orbitals, made orthogonal by Löwdin's method, and our own script averages over energy, so counts and shares are approximate.", "A shell's centre is the mean energy of the middle 80% of its filled states, over all its element's atoms, and its marks are the means around their 10% and 90% points. Its count includes its share of the bonds, so a formally empty shell has one too.", "Energies are from the Fermi level, and states are counted down to −12 eV, or −17 for Ga 4s, Ga 4p, Ge 4s and Ge 4p. A shell may have gaps between its marks, so its centre is a mean and needn't be a level. Weight in a distant band can pull a mark far out, and the centre too.", "Densities of states are of both spins, and are converged to about 5%, except beside narrow peaks and in dips. Those at the Fermi level are averaged over about 0.1 eV, so beside a steep edge they take in its tail.", "The rest of the states lies in shells that aren't named, such as most elements' outer s, or in no orbital, as between the atoms. Most metals' empty p shells aren't projected on, so their neighbours' counts and shares take in part of that weight.", "The remaining notes are on the crystal's structure and ground state.", "r²SCAN puts the magnetic metals Cr, Fe and Co too low in energy beside many of their compounds, so one that has been made can seem unstable, most of all where that element is among its competing phases.", "r²SCAN can give a metal moments that are too large, or that the real one lacks, and can choose the wrong order."], "values": {"filled_shells": {"Fe 3d": {"electrons_per_atom": 6.9, "centre_eV": -2.59, "lower_mark_eV": -4.7, "upper_mark_eV": -0.8}, "Ga 4s": {"electrons_per_atom": 1.2, "centre_eV": -7.19, "lower_mark_eV": -11.2, "upper_mark_eV": -2.6}, "Ga 4p": {"electrons_per_atom": 2.4, "centre_eV": -4.63, "lower_mark_eV": -10.7, "upper_mark_eV": -1.2}, "Ge 4s": {"electrons_per_atom": 1.4, "centre_eV": -9.37, "lower_mark_eV": -12.3, "upper_mark_eV": -3.5}, "Ge 4p": {"electrons_per_atom": 2.9, "centre_eV": -4.53, "lower_mark_eV": -9.0, "upper_mark_eV": -1.5}}, "states_at_the_fermi_level_per_eV_per_atom": 0.45, "mean_states_per_eV_per_atom_in_ranges_from_the_fermi_level": {"−1.5 to 0 eV": 0.62, "−0.3 to 0 eV": 0.51, "0 to 0.3 eV": 0.54, "0 to 1.5 eV": 0.7}, "shares_at_the_fermi_level_percent": {"Fe 3d": 80, "Ge 4p": 10, "Ge 4s": 3, "Ga 4p": 3, "Ga 4s": 1, "the rest": 4}, "states_at_the_fermi_level_per_eV_per_atom_of_its_element": {"Fe 3d": 0.72, "Ga 4s": 0.038, "Ga 4p": 0.1, "Ge 4s": 0.04, "Ge 4p": 0.12}}, "structure": {"cell": {"a": 6.576, "c": 8.342}, "sites": [["Fe", "3a", 0, 0, 0], ["Fe", "9b", 0.0066, 0.2417, 0.4684], ["Ga", "3a", 0, 0, 0.706], ["Ge", "9b", 0.1006, 0.7128, 0.901]], "relaxed_in": "r²SCAN", "starting_structure": "a guess, made by putting other elements into another crystal's structure, and relaxing or resizing it with learned potentials"}, "ground_state": {"method": "r²SCAN", "program": "our DFT code", "energy_above_hull_meV_per_atom": 143, "magnetic_order": "ferromagnetic"}, "notes_on_the_results": {"notes": ["Within 1.5 eV of the Fermi level the density of states, per eV and atom and averaged over about 0.1 eV, is highest (1.09) at the lower end of that range. Within 1.5 eV of the Fermi level it is lowest (0.44) at +0.05 eV."]}, "run_times": {"this_property": ["Our DFT code, r²SCAN single point with density of states (8 atoms, 8×8×8 k-mesh, 14×14×14 k-mesh for the density of states, spin-polarised): 86 s on 16 vCPUs (AMD EPYC)."]}}